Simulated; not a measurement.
{"formula": "Ca3PdAu", "space_group": "P2_1/c", "property": "Mössbauer parameters", "of": {"nucleus": "197Au"}, "method": {"name": "r²SCAN", "program": "dft", "known_error": "Those of linear gold(I) were 11 to 38% too small, and those of square-planar gold(III) up to 1.9 mm/s off, most of all where the measured one is near zero."}, "notes": ["Spin–orbit coupling is left out, which can move the gradients at and beside Au. In our tests it moved some heavy elements' by next to nothing, and Bi's in Bi₂Se₃ by over half.", "The line was fitted to shifts from −1.47 to +2.45 mm/s, so one outside that range may be further off."], "values": {"sites": {"Au": {"isomer_shift_mm_per_s": null, "quadrupole_splitting_mm_per_s": -1.18, "Vzz_1e21_V_per_m2": -11.0, "asymmetry": 0.3, "Vzz_axis": "at 56° to its shortest bond (to Ca)"}}}, "structure": {"cell": {"a": 8.949, "b": 7.593, "c": 8.284, "beta": 103.78}, "sites": [["Ca", "4e", 0.0538, 0.0033, 0.2122], ["Ca", "4e", 0.2803, 0.6464, 0.0995], ["Ca", "4e", 0.3561, 0.1903, 0.9788], ["Pd", "4e", 0.06, 0.1736, 0.524], ["Au", "4e", 0.4163, 0.5431, 0.8]], "relaxed_in": "r²SCAN", "starting_structure": "a calculated one from the Alexandria database"}, "ground_state": {"method": "r²SCAN", "program": "dft", "energy_above_hull_meV_per_atom": 29, "magnetic_order": "none"}, "notes_on_the_results": {"notes": ["The parameters are for atoms at rest. Velocities are for the γ ray of 77.3 keV. The splitting has the sign of eQVzz, for the ground level's tabulated quadrupole moment Q of +547 mb (Stone, IAEA, INDC(NDS)-0833, 2021).", "At Au the isomer shift comes out as +7.20 mm/s.", "By Löwdin's projections in the DFT code, Au's d orbitals hold 9.71 electrons, and dxy + dx²−y² − (dxz + dyz)/2 − dz² is 0.00, with z along the axis of Vzz. These counts move charge from anions to cations, so they compare only between sites with like neighbours, and to about 0.03 electron. A positive imbalance makes Vzz more positive, but uneven p orbitals, which aren't counted, often outweigh it.", "The isomer shift is against a source in Pt, from the density at the nucleus by a straight line that is fitted to the measured shifts of 12 sites. It misses those by nearly a fifth of their range, so the shift isn't given as a value."]}, "run_times": {"this_property": ["r²SCAN single point with electric field gradients (20 atoms, 336 k-points): 2.0 min on 16 vCPUs (Intel Xeon).", "r²SCAN single point with electric field gradients on a coarser k-mesh as a check (20 atoms, 168 k-points): 3.4 min on 4 vCPUs (Intel Xeon).", "r²SCAN single point (20 atoms, 168 k-points): 39 s on 16 vCPUs (AMD EPYC).", "Together these used 56 vCPU-minutes."]}}